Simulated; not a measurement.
{"formula": "La3Au2Al4", "space_group": "C2/m", "property": "orbital make-up of the electronic states", "method": {"name": "r²SCAN, with Löwdin's projections of the states", "program": "our DFT code", "known_error": "In our tests on 61 crystals, our DFT code and VASP agreed within 0.05 eV on a centre and 1 point on a share nine times in ten, but another choice of orbitals often changes a share by 10 to 60% of itself, and typically moves a centre by 0.1 eV, or by 0.3 for an early metal's d and 0.7 for a metal's p."}, "notes": ["Our DFT code projects the states on free atoms' orbitals, made orthogonal by Löwdin's method, and our own script averages over energy, so counts and shares are approximate.", "A shell's centre is the mean energy of the middle 80% of its filled states, over all its element's atoms, and its marks are the means around their 10% and 90% points. Its count includes its share of the bonds, so a formally empty shell has one too.", "Energies are from the Fermi level, and states are counted down to −12 eV, or −17 for La 5d and Al 3p. A shell may have gaps between its marks, so its centre is a mean and needn't be a level. Weight in a distant band can pull a mark far out, and the centre too.", "Densities of states are of both spins, and are converged to about 5%, except beside narrow peaks and in dips. Those at the Fermi level are averaged over about 0.1 eV, so beside a steep edge they take in its tail.", "The rest of the states lies in shells that aren't named, such as most elements' outer s, or in no orbital, as between the atoms. Most metals' empty p shells aren't projected on, so their neighbours' counts and shares take in part of that weight.", "The d shell of La is wide enough to take in part of the neighbours' states, so its weight in the filled states and at the Fermi level can be too high.", "The f shell of La is empty in the free atom, so its count is mixed in from other states, and its weight in the filled states and at the Fermi level depends much on the projection.", "These states are calculated without spin–orbit coupling, which would split Au 5d."], "caution": "The crystal's structure or ground state is in some doubt; see the notes after the results.", "values": {"filled_shells": {"La 5d": {"electrons_per_atom": 2.2, "centre_eV": -1.79, "lower_mark_eV": -5.7, "upper_mark_eV": -0.2}, "La 4f": {"electrons_per_atom": 0.1, "centre_eV": -1.42, "lower_mark_eV": -4.9, "upper_mark_eV": -0.2}, "Au 5d": {"electrons_per_atom": 9.5, "centre_eV": -5.3, "lower_mark_eV": -6.2, "upper_mark_eV": -4.4}, "Al 3p": {"electrons_per_atom": 2.2, "centre_eV": -2.22, "lower_mark_eV": -6.0, "upper_mark_eV": -0.4}}, "states_at_the_fermi_level_per_eV_per_atom": 0.74, "mean_states_per_eV_per_atom_in_ranges_from_the_fermi_level": {"−1.5 to 0 eV": 0.71, "−0.3 to 0 eV": 0.74, "0 to 0.3 eV": 0.69, "0 to 1.5 eV": 0.6}, "shares_at_the_fermi_level_percent": {"La 5d": 54, "Al 3p": 29, "La 4f": 4, "Au 5d": 3, "the rest": 9}, "states_at_the_fermi_level_per_eV_per_atom_of_its_element": {"La 5d": 1.2, "La 4f": 0.094, "Au 5d": 0.11, "Al 3p": 0.49}}, "structure": {"cell": {"a": 11.84, "b": 4.41, "c": 9.068, "beta": 111.72}, "sites": [["La", "2a", 0, 0, 0], ["La", "4i", 0.3964, 0, 0.3224], ["Au", "4i", 0.3354, 0, 0.7005], ["Al", "4i", 0.1447, 0, 0.4276], ["Al", "4i", 0.2693, 0, 0.935]], "relaxed_in": "r²SCAN", "starting_structure": "a calculated one from the Alexandria database"}, "ground_state": {"method": "r²SCAN", "program": "our DFT code", "energy_above_hull_meV_per_atom": 62, "magnetic_order": "none"}, "notes_on_the_results": {"notes": ["Within 1.5 eV of the Fermi level the density of states, per eV and atom and averaged over about 0.1 eV, is highest (0.93) at the upper end of that range. Within 1.5 eV of the Fermi level it is lowest (0.41) at +0.90 eV.", "The remaining notes are on the crystal's structure and ground state.", "The crystal's relaxation moved far from the starting structure.", "Started from a learned potential's guess instead, DFT relaxes the crystal into another form, with space group C2/m and 24.13 Å³ per atom, which is 35 meV per atom lower, and which the energy above the hull doesn't count."]}, "run_times": {"this_property": ["Our DFT code, r²SCAN single point with density of states (9 atoms, 405 k-points, 2,048-point k-mesh for the density of states): 41 s on 16 vCPUs (AMD EPYC)."]}}